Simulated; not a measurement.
{"material": "amorphous Ta₈₇La₇Hf₆ oxide", "nominal_atomic_percent": {"Hf": 1.76, "La": 2.06, "O": 70.59, "Ta": 25.59}, "how_its_cells_were_made": "The learned potential PET-MAD-S 1.6 cooled 6 melts of about 102 atoms (starting temperature 4100 to 4500 K) at 90 to 99 K/ps, with its pressure corrected to DFT's, to 45% of their starting temperature, and then to 300 K in a few ps. VASP, in r²SCAN+rVV10 without spin, then relaxed each glass's atoms and volume at 0 K. Springs kept the hot anions from pairing. So fast a quench leaves more disorder than a real glass has, and the composition may really crystallise or unmix.", "cell": "Number 2 of 6. One cell's values scatter about the glass's.", "atoms_in_the_cell": {"Hf": 2, "La": 2, "O": 72, "Ta": 26}, "structure": {"method": "A learned potential's quench, last relaxed in r²SCAN+rVV10 by our DFT code.", "cubic_cell_side_angstrom": 11.274, "positions_angstrom": {"Hf": [[3.02, 1.06, 2.49], [2.34, 0.5, 8.0]], "La": [[3.01, 9.32, 5.32], [5.09, 3.15, 8.53]], "O": [[5.17, 10.33, 1.0], [9.61, 8.97, 5.74], [8.03, 6.39, 10.36], [1.84, 6.99, 7.81], [3.05, 6.1, 0.18], [7.01, 8.32, 1.97], [0.48, 4.59, 7.71], [1.11, 0.14, 9.68], [8.6, 3.32, 4.47], [0.8, 5.05, 0.28], [4.53, 0.86, 3.8], [11.04, 2.86, 5.45], [2.72, 7.05, 4.93], [7.51, 6.81, 7.6], [0.02, 5.72, 4.5], [5.24, 10.23, 5.94], [2.2, 2.6, 1.11], [0.93, 7.62, 10.19], [9.59, 10.91, 7.45], [6.81, 4.73, 0.67], [2.15, 2.58, 7.62], [7.32, 9.86, 7.68], [0.61, 9.22, 4.54], [8.25, 0.77, 9.42], [10.23, 7.16, 7.59], [10.2, 9.27, 9.33], [7.46, 3.43, 9.04], [5.55, 7.69, 11.02], [0.72, 0.73, 2.07], [10.01, 10.27, 2.16], [3.12, 0.53, 6.04], [1.95, 2.14, 3.83], [3.37, 4.57, 3.61], [7.47, 8.74, 9.9], [10.15, 2.53, 8.52], [10.21, 6.77, 0.81], [4.24, 5.13, 7.15], [10.95, 0.25, 4.52], [2.92, 4.46, 9.33], [1.12, 2.79, 10.2], [7.91, 2.18, 0.5], [9.5, 1.59, 2.86], [5.63, 5.82, 4.67], [3.42, 10.06, 7.95], [8.12, 10.45, 0.12], [4.41, 3.96, 0.31], [2.44, 10.5, 3.21], [0.54, 0.76, 6.99], [2.73, 0.18, 0.51], [5.23, 6.34, 2.09], [0.81, 9.46, 7.21], [5.28, 8.19, 8.23], [7.39, 7.84, 4.85], [10.97, 3.71, 2.91], [5.35, 0.88, 7.62], [8.99, 5.76, 5.46], [7.42, 0.38, 2.42], [4.71, 1.59, 1.35], [10.32, 1.16, 0.06], [4.77, 8.55, 3.86], [5.77, 1.9, 10.49], [8.69, 5.49, 2.54], [4.99, 2.92, 5.79], [0.88, 8.77, 1.55], [1.63, 6.45, 2.34], [3.52, 1.28, 9.53], [5.52, 5.59, 9.67], [6.97, 1.06, 5.21], [5.52, 10.51, 9.85], [9.52, 4.08, 10.98], [6.43, 2.95, 2.8], [2.31, 4.63, 5.78]], "Ta": [[6.14, 2.9, 0.9], [8.79, 2.55, 9.86], [7.64, 1.82, 3.69], [4.95, 0.88, 5.6], [4.33, 4.61, 5.27], [2.26, 5.21, 7.67], [5.36, 10.13, 7.9], [2.3, 4.07, 11.15], [9.68, 4.77, 3.94], [1.01, 1.19, 11.19], [0.58, 10.05, 2.88], [9.04, 0.35, 1.37], [0.28, 2.72, 7.27], [0.12, 2.03, 3.7], [6.52, 7.12, 9.17], [6.56, 9.26, 0.42], [10.78, 10.42, 6.12], [4.89, 5.9, 0.33], [1.85, 5.74, 4.04], [8.64, 7.38, 6.2], [4.51, 0.49, 10.96], [0.78, 6.98, 0.69], [0.23, 8.11, 8.47], [6.06, 7.41, 3.53], [8.57, 10.25, 9.03], [8.73, 5.51, 0.5]]}}, "density": {"method": "The volume that VASP's r²SCAN+rVV10 gave after the learned potential's quench.", "known_error": "It was 4% from the measured density (root mean square) in 45 oxide glasses and dense films.", "g_per_cm3": 7.52}, "thermal_conductivity": {"method": "Calculated by the harmonic theory of Allen and Feldman, in r²SCAN+rVV10 without spin, by our plane-wave PAW DFT code. That relaxed the cell's atoms again at its volume, to 0.003 eV/Å, and found its force constants by perturbation theory, at 500 eV and Γ. They were interpolated to 4×4×4 wavevectors, with the long-ranged forces of the Born charges. A mode's diffusivity sums its couplings to the others by the heat flux, and we gave that sum's delta function a Gaussian's standard deviation of 1.1 meV, which is four spacings of the lower half of the modes. The modes have Bose–Einstein statistics, and the structure is frozen at every temperature. Anharmonicity, the long free paths of sound waves, any electrons' heat and a film's interfaces are left out.", "known_error": "It usually reads low, and it failed its check on films. For about 55 bulk oxide glasses at room temperature, it gave a median 0.8 of the measured value, and 0.65 to 1.1 for eight in ten. About a quarter of those were measured as diffusivities, which we multiplied by our own heat capacities. For 19 oxide and nitride films the median was 0.8 too, but that range was 0.5 to 1.6, and it predicted the changes between one laboratory's films no better than assuming none. In–Zn and In–Ga–Zn oxides read 0.45 to 0.75, and no oxide of Hf or Zr could be checked. Other temperatures are nearly unchecked, and the cold values can be much lower still, as Si₃N₄'s was at 100 K.", "cautions": ["Some of these results are doubtful; see the notes after them."], "at_300_k_w_per_m_k": 0.615, "along_x_y_and_z_at_300_k_w_per_m_k": [0.591, 0.595, 0.658], "by_temperature_w_per_m_k": {"100 K": 0.329, "150 K": 0.435, "200 K": 0.513, "250 K": 0.571, "300 K": 0.615, "400 K": 0.672, "500 K": 0.705, "600 K": 0.726}, "notes_on_the_results": {"cautions": ["In this cell, some interpolated modes away from Γ are imaginary, and are left out."]}}, "dielectric_response": {"method": "Perturbation theory in r²SCAN+rVV10 by our DFT code, on a shifted 2×2×2 mesh, with the ions' part from the harmonic modes at Γ. One soft mode can dominate that part in a cell.", "known_error": "These weren't themselves checked against measurements. In 356 oxide cells both constants were a median 2% above those of a method in VASP, whose static constant erred by about 25% against measured oxides. That one was 1.6 to 1.8 times too high for five of nine films with much La or Zr, and only 0.4 to 0.6 of the four highest measured constants, those of Nb₂O₅, SrTa₂O₆, LaLuO₃ and a bismuth borate.", "electronic_dielectric_constant": 4.2, "static_dielectric_constant": 18.0, "mean_born_charges_e": {"Hf": 5.33, "La": 4.57, "O": -2.45, "Ta": 6.03}}, "run_times": ["r²SCAN+rVV10 relaxation, perturbation theory with a field and Allen–Feldman sums in our DFT code (102 atoms): 590 s on 16 vCPUs (AMD EPYC)."]}